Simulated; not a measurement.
{"series": "Permittivity and gap: rutile TiO₂ with 2 Al for Ti and 1 O vacancy in 16 formula units, in the lowest arrangement found, as a (110) film strained 50% of the way to the lattice of an electrode", "what_changes": "the electrode", "about": "These values are gathered from the members' own records, and the series may have further members that aren't given here. A pair of members is compared in the methods that have both. The methods disagree on it if two put it in opposite orders, each by more than any stated margin, and it's otherwise too close to tell if one is within that margin. Signs are counted likewise. A percentage is null where the mean size is within the margin. Agreement between methods doesn't show that they're right.", "quantities": [{"quantity": "1000 over the static permittivity normal to the film", "methods_and_checks": ["DFT in VASP at 0 K, in small ordered cells, from structures that the learned potential PET-MAD proposed. Each functional has its own relaxations. A ferroelectric cell's permittivity is that of one frozen domain. So a dopant or strain that makes it more polar can lower it here, and yet raise it at room temperature, by bringing the Curie point nearer. No such permittivity has a check against measurements. Of the checks against measurements that bear on such cells, r²SCAN+rVV10 passed 1 and missed 4, as the members' records say. It missed the check of changes with doping and alloying. A doped cell is one arrangement in one shape of cell, either of which can decide the sign of a change. Undoped rutile TiO₂ is much too soft here. Its permittivity in r²SCAN+rVV10 is about 270 along a and 440 along c, against a measured 90 and 167 at room temperature, and 115 and 251 at 4 K (Samara and Peercy). So it probably turns polar too readily with strain or dopants. In PBEsol even the stress-free crystal distorts, by its vibration at (½, ½, ¼), which the real one doesn't."], "members": [{"member": "IrO₂", "note": "Its own record lists a doubt.", "r²SCAN+rVV10": 14.0, "PBEsol": 15.0, "LDA": 15.3}, {"member": "MoO₂", "note": "By formal charges, its ions' shifts give a polarisation in µC/cm² of 8.5 in r²SCAN+rVV10, 9.5 in PBEsol and 8.1 in the LDA. Its own record lists a doubt."}, {"member": "RuO₂", "note": "By formal charges, its ions' shifts give a polarisation in µC/cm² of 13.8 in r²SCAN+rVV10, 16.7 in PBEsol and 12.9 in the LDA. Its own record lists a doubt.", "r²SCAN+rVV10": 10.5, "PBEsol": 11.5, "LDA": 11.3}, {"member": "SnO₂", "note": "Its own record lists a doubt."}]}, {"quantity": "1000 over the mean static permittivity", "methods_and_checks": ["DFT in VASP at 0 K, in small ordered cells, from structures that the learned potential PET-MAD proposed. Each functional has its own relaxations. A ferroelectric cell's permittivity is that of one frozen domain. So a dopant or strain that makes it more polar can lower it here, and yet raise it at room temperature, by bringing the Curie point nearer. No such permittivity has a check against measurements. Of the checks against measurements that bear on such cells, r²SCAN+rVV10 passed 1 and missed 4, as the members' records say. It missed the check of changes with doping and alloying. A doped cell is one arrangement in one shape of cell, either of which can decide the sign of a change. Undoped rutile TiO₂ is much too soft here. Its permittivity in r²SCAN+rVV10 is about 270 along a and 440 along c, against a measured 90 and 167 at room temperature, and 115 and 251 at 4 K (Samara and Peercy). So it probably turns polar too readily with strain or dopants. In PBEsol even the stress-free crystal distorts, by its vibration at (½, ½, ¼), which the real one doesn't."], "members": [{"member": "IrO₂", "note": "Its own record lists a doubt.", "r²SCAN+rVV10": 12.6, "PBEsol": 13.0, "LDA": 12.3}, {"member": "MoO₂", "note": "By formal charges, its ions' shifts give a polarisation in µC/cm² of 8.5 in r²SCAN+rVV10, 9.5 in PBEsol and 8.1 in the LDA. Its own record lists a doubt."}, {"member": "RuO₂", "note": "By formal charges, its ions' shifts give a polarisation in µC/cm² of 13.8 in r²SCAN+rVV10, 16.7 in PBEsol and 12.9 in the LDA. Its own record lists a doubt.", "r²SCAN+rVV10": 10.6, "PBEsol": 12.3, "LDA": 9.8}, {"member": "SnO₂", "note": "Its own record lists a doubt."}]}, {"quantity": "the permittivity between fields of ±1 MV/cm normal to the film", "methods_and_checks": ["DFT in VASP at 0 K, in small ordered cells, from structures that the learned potential PET-MAD proposed. Each functional has its own relaxations. Of the checks against measurements that bear on such cells, r²SCAN+rVV10 passed none and missed 1, as the members' records say. A doped cell is one arrangement in one shape of cell, either of which can decide the sign of a change."], "members": [{"member": "IrO₂", "note": "Its own record lists a doubt.", "r²SCAN+rVV10": 71.4, "PBEsol": 66.5, "LDA": 65.9}, {"member": "MoO₂", "note": "Its own record lists a doubt."}, {"member": "RuO₂", "note": "Its own record lists a doubt.", "r²SCAN+rVV10": 94.1, "PBEsol": 87.1, "LDA": 89.0}, {"member": "SnO₂", "note": "Its own record lists a doubt."}]}, {"quantity": "the gap, in eV", "methods_and_checks": ["DFT in VASP at 0 K, in small ordered cells, from structures that the learned potential PET-MAD proposed. Each functional has its own relaxations, but for the hybrids and any G₀W₀, which are on the r²SCAN+rVV10 structures. Of the checks against measurements that bear on such cells, HSE06 passed 1 and missed none, as the members' records say. A doped cell is one arrangement in one shape of cell, either of which can decide the sign of a change."], "members": [{"member": "IrO₂", "note": "Its own record lists a doubt.", "r²SCAN+rVV10": 2.39, "PBEsol": 2.06, "LDA": 1.97, "HSE06": 3.58, "dielectric-dependent hybrid": 3.38}, {"member": "MoO₂", "note": "Its own record lists a doubt.", "r²SCAN+rVV10": 2.34, "PBEsol": 2.0, "LDA": 1.94, "HSE06": 3.51, "dielectric-dependent hybrid": 3.35}, {"member": "RuO₂", "note": "Its own record lists a doubt.", "r²SCAN+rVV10": 2.39, "PBEsol": 2.05, "LDA": 1.96, "HSE06": 3.58, "dielectric-dependent hybrid": 3.36}, {"member": "SnO₂", "note": "Its own record lists a doubt.", "r²SCAN+rVV10": 2.34, "PBEsol": 2.03, "LDA": 1.93, "HSE06": 3.55, "dielectric-dependent hybrid": 3.38}], "agreement": {"margin": 0.02, "all methods": {"on_each_member's_sign": {"agree": 4, "disagree": 0}, "on_each_pair's_order": {"agree": 1, "disagree": 0, "too_close_to_tell": 5}}, "PBEsol against r²SCAN+rVV10": {"on_each_member's_sign": {"agree": 4, "disagree": 0}, "on_each_pair's_order": {"agree": 3, "disagree": 0, "too_close_to_tell": 3}, "mean_difference": -0.33, "mean_absolute_difference_as_percent_of_the_mean_size": 14.0, "mean_absolute_difference_in_changes_between_members_as_percent_of_their_mean_size": 50.0}, "LDA against r²SCAN+rVV10": {"on_each_member's_sign": {"agree": 4, "disagree": 0}, "on_each_pair's_order": {"agree": 3, "disagree": 0, "too_close_to_tell": 3}, "mean_difference": -0.415, "mean_absolute_difference_as_percent_of_the_mean_size": 17.5, "mean_absolute_difference_in_changes_between_members_as_percent_of_their_mean_size": 50.0}, "HSE06 against r²SCAN+rVV10": {"on_each_member's_sign": {"agree": 4, "disagree": 0}, "on_each_pair's_order": {"agree": 4, "disagree": 0, "too_close_to_tell": 2}, "mean_difference": 1.19, "mean_absolute_difference_as_percent_of_the_mean_size": 50.3, "mean_absolute_difference_in_changes_between_members_as_percent_of_their_mean_size": 60.0}, "dielectric-dependent hybrid against r²SCAN+rVV10": {"on_each_member's_sign": {"agree": 4, "disagree": 0}, "on_each_pair's_order": {"agree": 1, "disagree": 0, "too_close_to_tell": 5}, "mean_difference": 1.0, "mean_absolute_difference_as_percent_of_the_mean_size": 42.4, "mean_absolute_difference_in_changes_between_members_as_percent_of_their_mean_size": 115.0}}}]}